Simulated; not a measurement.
{"formula": "Fe2Ni3Rh4", "space_group": "C2/m", "property": "orbital make-up of the electronic states", "method": {"name": "r²SCAN, with Löwdin's projections of the states", "program": "our DFT code", "known_error": "In our tests on 61 crystals, our DFT code and VASP agreed within 0.05 eV on a centre and 1 point on a share nine times in ten, but another choice of orbitals often changes a share by 10 to 60% of itself, and typically moves a centre by 0.1 eV, or by 0.3 for an early metal's d and 0.7 for a metal's p."}, "notes": ["Our DFT code projects the states on free atoms' orbitals, made orthogonal by Löwdin's method, and our own script averages over energy, so counts and shares are approximate.", "A shell's centre is the mean energy of the middle 80% of its filled states, over all its element's atoms, and its marks are the means around their 10% and 90% points. Its count includes its share of the bonds, so a formally empty shell has one too.", "Energies are from the Fermi level, and states are counted down to −12 eV. A shell may have gaps between its marks, so its centre is a mean and needn't be a level. Weight in a distant band can pull a mark far out, and the centre too.", "Densities of states are of both spins, and are converged to about 5%, except beside narrow peaks and in dips. Those at the Fermi level are averaged over about 0.1 eV, so beside a steep edge they take in its tail.", "The rest of the states lies in shells that aren't named, such as most elements' outer s, or in no orbital, as between the atoms. Most metals' empty p shells aren't projected on, so their neighbours' counts and shares take in part of that weight.", "The remaining notes are on the crystal's structure and ground state.", "r²SCAN puts the magnetic metals Cr, Fe and Co too low in energy beside many of their compounds, so one that has been made can seem unstable, most of all where that element is among its competing phases.", "r²SCAN can give a metal moments that are too large, or that the real one lacks, and can choose the wrong order."], "caution": "The crystal's structure or ground state is in some doubt; see the notes after the results.", "values": {"filled_shells": {"Fe 3d": {"electrons_per_atom": 6.5, "centre_eV": -3.4, "lower_mark_eV": -5.3, "upper_mark_eV": -1.0}, "Ni 3d": {"electrons_per_atom": 8.7, "centre_eV": -2.13, "lower_mark_eV": -4.1, "upper_mark_eV": -0.7}, "Rh 4d": {"electrons_per_atom": 8.3, "centre_eV": -2.9, "lower_mark_eV": -5.2, "upper_mark_eV": -0.6}}, "states_at_the_fermi_level_per_eV_per_atom": 0.87, "mean_states_per_eV_per_atom_in_ranges_from_the_fermi_level": {"−1.5 to 0 eV": 1.54, "−0.3 to 0 eV": 1.0, "0 to 0.3 eV": 0.8, "0 to 1.5 eV": 0.82}, "shares_at_the_fermi_level_percent": {"Rh 4d": 45, "Ni 3d": 32, "Fe 3d": 14, "the rest": 9}, "states_at_the_fermi_level_per_eV_per_atom_of_its_element": {"Fe 3d": 0.54, "Ni 3d": 0.84, "Rh 4d": 0.89}}, "structure": {"cell": {"a": 11.234, "b": 2.659, "c": 7.804, "beta": 103.02}, "sites": [["Fe", "4i", 0.3412, 0, 0.115], ["Ni", "2a", 0, 0, 0], ["Ni", "4i", 0.3292, 0, 0.4431], ["Rh", "4i", 0.001, 0, 0.6666], ["Rh", "4i", 0.3291, 0, 0.7861]], "relaxed_in": "r²SCAN", "starting_structure": "a calculated one from the Alexandria database"}, "ground_state": {"method": "r²SCAN", "program": "our DFT code", "energy_above_hull_meV_per_atom": 82, "magnetic_order": "ferromagnetic"}, "notes_on_the_results": {"notes": ["Within 1.5 eV of the Fermi level the density of states, per eV and atom and averaged over about 0.1 eV, is highest (1.90) at −1.25 eV. Within 1.5 eV of the Fermi level it is lowest (0.76) at +1.10 eV.", "The remaining notes are on the crystal's structure and ground state.", "The ground state leaves out spin–orbit coupling, which is strong on Rh, and can change or remove the moments, and with them the order and any gap."]}, "run_times": {"this_property": ["Our DFT code, r²SCAN single point with density of states (9 atoms, 980 k-points, 5,625-point k-mesh for the density of states, spin-polarised): 4.3 min on 16 vCPUs (Intel Xeon)."]}}